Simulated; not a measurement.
{"formula": "Rb3MoBr6", "space_group": "P2_1/c", "property": "Bader charges", "method": {"name": "r²SCAN+U+rVV10 (U = 2.7 eV on Mo), with Bader's analysis of the density", "program": "our DFT code", "known_error": "In our tests on over 100 crystals, our DFT code's and VASP's mean charges of an element differed by 0.01 e in the median, and by about 0.3 e at most, in perchlorates, where our DFT code's match a calculation with all the electrons."}, "notes": ["A Bader charge is not an oxidation state: in a salt it's usually smaller, and in an alloy it also counts how the atoms share the space.", "Our own script averages the atoms' charges, and gives any maximum of the density on a bond between two like atoms of a non-metal or metalloid to those atoms.", "The remaining notes are on the crystal's structure and ground state.", "r²SCAN+U+rVV10 can choose the wrong magnetic order, or give one to a crystal that really has none."], "caution": "The crystal's structure or ground state is in some doubt; see the notes after the results.", "structure": {"cell": {"a": 7.581, "b": 8.37, "c": 13.59, "beta": 124.07}, "sites": [["Rb", "2a", 0, 0, 0], ["Rb", "4e", 0.2916, 0.0885, 0.7554], ["Mo", "2d", 0.5, 0, 0.5], ["Br", "4e", 0.1717, 0.0299, 0.2796], ["Br", "4e", 0.2581, 0.6586, 0.0488], ["Br", "4e", 0.4048, 0.2259, 0.0555]], "relaxed_in": "r²SCAN+U+rVV10 (U = 2.7 eV on Mo)", "starting_structure": "a calculated one from the Alexandria database"}, "values": {"mean_charges_e": {"Rb": 0.85, "Mo": 1.57, "Br": -0.69}, "mean_basin_volumes_Å3": {"Rb": 29.0, "Mo": 15.4, "Br": 41.6}}, "ground_state": {"method": "r²SCAN+U+rVV10", "program": "our DFT code", "energy_above_hull_meV_per_atom": 14, "magnetic_order": "antiferromagnetic", "kind_of_order_is_decided_in_this_method": false}, "notes_on_the_results": {"notes": ["The remaining notes are on the crystal's structure and ground state.", "The magnetic order is undecided, since the lowest states are too close to rank with confidence. The spins lie 7.6 Å or more apart and hardly couple, so they would be paramagnetic at all but the lowest temperatures.", "The gap depends on the order: in r²SCAN+U+rVV10 and on the same k-points, another state, with a net moment of 3.0 μB per formula unit, has a gap that is 0.07 eV narrower.", "The gap in r²SCAN+U+rVV10 may be too narrow, but a U on Mo or W can also open a gap in a crystal that is really a metal."]}, "run_times": {"this_property": ["Our DFT code, r²SCAN+U+rVV10 single point with Bader charges (20 atoms, 60 k-points, spin-polarised): 2.0 min on 16 vCPUs (Intel Xeon)."]}}